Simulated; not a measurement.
{"material": "AgMg(110) on N-ended Ta₂N(−12−11) (ε-Fe₂N structure)", "family": "metal films on conducting carbides and nitrides", "design": {"metal": "AgMg(110)", "substrate": "Ta2N(-12-11):N"}, "interface": "AgMg(110) on N-ended Ta₂N(−12−11) (ε-Fe₂N structure)", "metal_structure": "caesium chloride", "model": "A clean film on a clean face, at 0 K. It is strained to a common cell with at least six of its atoms to a layer, and never to a smaller one or a multiple of that, even where the two lattices match, so it usually meets the face at many different sites. The work of adhesion is the work to part them, or twice the metal's surface energy if that is less. The contact angle follows from it by the Young–Dupré equation.", "method": "r²SCAN+rVV10 with PAW at 450 eV, in the DFT code. The learned potential PET-MAD searched for the face's reconstruction and the film's placing, and DFT relaxed the lowest that it found, with the ceramic's lower half held and the film's outer layers rigid. There is no dipole correction. Each material's crystal and surface energy, and an insulator's band edges, were calculated once beforehand, and aren't among this design's timed runs.", "check_against_measurements": {"summary": "The work of adhesion was compared with published wetting, mostly read at second hand (Samsonov 1980, Xiao 1996, Nicholas 1998, Frage 2002, and others). Nearly all is of liquid drops, whose works were divided by 0.78, the median ratio of the liquids' measured tensions to the calculated surface energies. Only six pairs on these crystals were scored, too few for a verdict. Changes between Ag, Cu, Co and Ni on TiN were 0.89 J/m² off, against 1.68 for predicting none. The one change of substrate was 2.7 J/m² off, against a single doubtful angle for Co on ZrN, so the least change is supported only for a change of metal. On TiN and TiC, Ag, Cu, Co and Sn came out 0.5 to 1.2 J/m² too high. Pairs that reacted in the laboratory or were disputed were left out, though some are allowed here, such as Co on TiC. The angle was not scored, and the height is unchecked. Those six are all on the rock salt structure. Two that were found later, Cu on Mo₂C and Ag on Ti₂SnC, were missed by 0.1 and 0.2 J/m². The second was calculated to wet fully, so its value is just twice silver's surface energy. The other structures are unchecked, as are films of Sb, Bi and compounds.", "properties": {"work of adhesion": {"bar": "missed, with an error in a change of 1.30 J/m² where at most 0.45 was allowed, on 4 independent changes where 8 were needed", "least_change_taken_as_resolved": "1.5 J/m²"}}}, "warnings": ["This face's ending names its highest atoms, or an ionic crystal's highest cation, which needn't make up its whole outer plane.", "To fit the cell, the film is strained by over 7% in one direction, far more than a thick film would hold. The work to part is that strained film's, while the metal's surface energy, which sets the contact angle and caps the work of adhesion, is the unstrained one.", "The film is perfectly ordered, and none of its elements is let gather at a face. Its contact angle is only formal."], "work_of_adhesion_J_per_m2": 2.02, "work_to_part_J_per_m2": 2.02, "work_to_part_before_sides_relax_J_per_m2": 2.44, "work_to_part_by_PET_MAD_J_per_m2": 1.84, "given_back_as_sides_relax_J_per_m2": {"film": 0.21, "ceramic": 0.21}, "contact_angle_degrees": 32, "metal_surface_energy_J_per_m2": 1.09, "ceramic_surface_energy_mean_of_both_faces_J_per_m2": 2.78, "first_layer_above_highest_ceramic_atom_angstrom": 1.59, "first_layer_to_nearest_ceramic_atom": {"Ag–Ta": {"least_angstrom": 2.81, "mean_angstrom": 2.95, "film_atoms": 7, "film_atoms_near_the_least": 7, "near_means_within_angstrom": 0.35}, "Ag–N": {"least_angstrom": 2.37, "mean_angstrom": 2.97, "film_atoms": 7, "film_atoms_near_the_least": 2, "near_means_within_angstrom": 0.35}, "Mg–Ta": {"least_angstrom": 2.89, "mean_angstrom": 3.0, "film_atoms": 7, "film_atoms_near_the_least": 7, "near_means_within_angstrom": 0.35}, "Mg–N": {"least_angstrom": 2.07, "mean_angstrom": 2.73, "film_atoms": 7, "film_atoms_near_the_least": 2, "near_means_within_angstrom": 0.35}}, "in_the_top_angstrom_of_a_cell_of_the_bare_face": "3 N and 2 Ta", "area_angstrom2": 102.1, "film_principal_strains": [0.0487, -0.09], "angle_as_laid_between_film_shortest_in_plane_bond_and_face_shortest_repeat_degrees": 10.7, "k_mesh": [3, 2, 1], "crystals": ["Ta₂N is indexed in P-31m, with a = 5.279 Å, c = 4.921 Å, as DFT relaxed it. It started from the Materials Project's entry mp-1079438, which PET-MAD relaxed first.", "AgMg is indexed in Pm-3m, with a = 3.288 Å, as DFT relaxed it. It started from the Crystallography Open Database's entry 1509456, which PET-MAD relaxed first."], "structure_relaxed_by_PET_MAD": {"cell_angstrom": [[-5.792, 7.075, 0.0], [-8.641, -7.075, 0.0], [0.0, 0.0, 27.91]], "elements": ["Ta", "Ta", "Ta", "Ta", "Ta", "Ta", "N", "N", "N", "N", "Ta", "Ta", "Ta", "Ta", "Ta", "Ta", "N", "N", "Ta", "Ta", "Ta", "Ta", "Ta", "Ta", "N", "N", "N", "N", "Ta", "Ta", "Ta", "Ta", "Ta", "Ta", "N", "N", "Ta", "Ta", "Ta", "Ta", "Ta", "Ta", "N", "N", "N", "N", "Ta", "Ta", "Ta", "Ta", "Ta", "Ta", "N", "N", "Ta", "Ta", "Ta", "Ta", "Ta", "Ta", "N", "N", "N", "N", "Ta", "Ta", "Ta", "Ta", "Ta", "Ta", "N", "N", "Mg", "Mg", "Mg", "Mg", "Mg", "Mg", "Mg", "Ag", "Ag", "Ag", "Ag", "Ag", "Ag", "Ag", "Mg", "Mg", "Mg", "Mg", "Mg", "Mg", "Mg", "Ag", "Ag", "Ag", "Ag", "Ag", "Ag", "Ag", "Mg", "Mg", "Mg", "Mg", "Mg", "Mg", "Mg", "Ag", "Ag", "Ag", "Ag", "Ag", "Ag", "Ag", "Mg", "Mg", "Mg", "Mg", "Mg", "Mg", "Mg", "Ag", "Ag", "Ag", "Ag", "Ag", "Ag", "Ag"], "positions_angstrom": [[-5.259, 1.602, 5.676], [-12.475, 1.602, 5.676], [-8.592, -3.21, 5.649], [-7.167, 3.865, 5.649], [-10.634, -0.716, 5.649], [-3.417, -0.716, 5.649], [-8.851, -5.278, 5.5], [-7.426, 1.796, 5.5], [-12.713, -0.562, 5.501], [-5.496, -0.562, 5.501], [-4.311, 4.387, 5.88], [-5.735, -2.687, 5.88], [-2.342, 1.981, 5.88], [-9.558, 1.981, 5.88], [-7.58, -0.298, 5.95], [-6.156, 6.776, 5.95], [-9.099, -1.542, 6.813], [-7.674, 5.533, 6.813], [-10.605, -2.775, 7.81], [-9.181, 4.3, 7.81], [-8.698, -5.167, 7.843], [-7.274, 1.908, 7.843], [-12.574, -0.433, 7.844], [-5.357, -0.433, 7.844], [-4.104, 4.486, 7.971], [-5.528, -2.589, 7.971], [-2.204, 2.166, 7.97], [-9.42, 2.166, 7.97], [-2.381, 0.018, 8.198], [-9.597, 0.018, 8.198], [-6.243, 4.736, 8.197], [-7.668, -2.338, 8.197], [-4.323, 2.368, 8.208], [-11.54, 2.368, 8.208], [-5.792, 1.166, 9.18], [-7.217, -5.908, 9.18], [-7.265, -0.042, 10.181], [-0.047, -0.046, 10.208], [-3.919, 4.668, 10.153], [-5.331, -2.41, 10.152], [-1.997, 2.318, 10.14], [-9.2, 2.33, 10.152], [-2.182, 0.181, 10.373], [-9.401, 0.194, 10.372], [-6.038, 4.897, 10.404], [-7.463, -2.184, 10.369], [-6.249, 2.768, 10.519], [-7.674, -4.318, 10.533], [-4.314, 0.379, 10.469], [-11.529, 0.409, 10.527], [-9.6, -1.951, 10.573], [-8.167, 5.112, 10.595], [-11.102, -3.178, 11.523], [-3.889, -3.182, 11.546], [-3.966, 2.646, 12.376], [-5.416, -4.419, 12.404], [-2.068, 0.331, 12.536], [-9.196, 0.342, 12.536], [-5.873, 5.024, 12.609], [-7.276, -2.076, 12.546], [-6.047, 2.881, 12.727], [-7.497, -4.22, 12.744], [-4.187, 0.557, 12.604], [-11.367, 0.577, 12.724], [-11.597, -1.51, 12.764], [-4.402, -1.523, 12.788], [-9.587, -4.04, 12.75], [-8.171, 3.064, 12.821], [-6.28, 0.769, 12.852], [-13.505, 0.736, 13.031], [-7.71, -0.453, 13.673], [-0.621, -0.462, 13.744], [-12.392, 6.272, 15.371], [-8.386, 4.977, 15.086], [-19.89, 2.762, 15.07], [-13.568, 3.243, 15.146], [-10.613, 1.092, 15.038], [-15.625, 0.799, 15.351], [-17.735, 5.494, 15.638], [-15.242, 5.358, 14.813], [-10.82, 3.861, 15.131], [-13.84, 9.083, 15.477], [-17.084, 2.999, 15.036], [-13.036, 0.816, 15.966], [-9.838, 7.352, 15.332], [-14.521, -1.768, 15.721], [-14.309, 7.436, 17.708], [-10.508, 5.527, 17.664], [-6.877, 3.56, 17.731], [-15.86, 4.436, 17.634], [-12.097, 2.541, 17.78], [-17.579, 1.535, 17.675], [-13.848, -0.595, 18.023], [-13.211, 4.97, 17.68], [-9.493, 2.948, 17.722], [-11.678, 8.077, 17.553], [-14.825, 1.961, 17.845], [-11.147, -0.065, 17.873], [-16.512, -0.933, 17.673], [-18.603, 3.963, 17.744], [-12.399, 6.514, 20.085], [-8.682, 4.492, 20.085], [-19.398, 2.471, 20.085], [-14.04, 3.482, 20.085], [-10.323, 1.46, 20.085], [-15.682, 0.45, 20.085], [-17.757, 5.503, 20.085], [-15.078, 6.008, 20.085], [-11.361, 3.987, 20.085], [-13.436, 9.04, 20.085], [-16.719, 2.976, 20.085], [-13.002, 0.955, 20.085], [-9.72, 7.019, 20.085], [-14.644, -2.077, 20.085], [-14.257, 7.524, 22.41], [-10.54, 5.503, 22.41], [-6.823, 3.482, 22.41], [-15.898, 4.492, 22.41], [-12.182, 2.471, 22.41], [-17.54, 1.46, 22.41], [-13.823, -0.561, 22.41], [-13.219, 4.998, 22.41], [-9.502, 2.976, 22.41], [-11.578, 8.03, 22.41], [-14.861, 1.966, 22.41], [-11.144, -0.056, 22.41], [-16.502, -1.066, 22.41], [-18.578, 3.987, 22.41]]}, "structure_relaxed_by_DFT": {"cell_angstrom": [[-5.792, 7.075, 0.0], [-8.641, -7.075, 0.0], [0.0, 0.0, 27.91]], "elements": ["Ta", "Ta", "Ta", "Ta", "Ta", "Ta", "N", "N", "N", "N", "Ta", "Ta", "Ta", "Ta", "Ta", "Ta", "N", "N", "Ta", "Ta", "Ta", "Ta", "Ta", "Ta", "N", "N", "N", "N", "Ta", "Ta", "Ta", "Ta", "Ta", "Ta", "N", "N", "Ta", "Ta", "Ta", "Ta", "Ta", "Ta", "N", "N", "N", "N", "Ta", "Ta", "Ta", "Ta", "Ta", "Ta", "N", "N", "Ta", "Ta", "Ta", "Ta", "Ta", "Ta", "N", "N", "N", "N", "Ta", "Ta", "Ta", "Ta", "Ta", "Ta", "N", "N", "Mg", "Mg", "Mg", "Mg", "Mg", "Mg", "Mg", "Ag", "Ag", "Ag", "Ag", "Ag", "Ag", "Ag", "Mg", "Mg", "Mg", "Mg", "Mg", "Mg", "Mg", "Ag", "Ag", "Ag", "Ag", "Ag", "Ag", "Ag", "Mg", "Mg", "Mg", "Mg", "Mg", "Mg", "Mg", "Ag", "Ag", "Ag", "Ag", "Ag", "Ag", "Ag", "Mg", "Mg", "Mg", "Mg", "Mg", "Mg", "Mg", "Ag", "Ag", "Ag", "Ag", "Ag", "Ag", "Ag"], "positions_angstrom": [[-5.259, 1.602, 5.676], [-12.475, 1.602, 5.676], [-8.592, -3.21, 5.649], [-7.167, 3.865, 5.649], [-10.634, -0.716, 5.649], [-3.417, -0.716, 5.649], [-8.851, -5.278, 5.5], [-7.426, 1.796, 5.5], [-12.713, -0.562, 5.501], [-5.496, -0.562, 5.501], [-4.311, 4.387, 5.88], [-5.735, -2.687, 5.88], [-2.342, 1.981, 5.88], [-9.558, 1.981, 5.88], [-7.58, -0.298, 5.95], [-6.156, 6.776, 5.95], [-9.099, -1.542, 6.813], [-7.674, 5.533, 6.813], [-10.605, -2.775, 7.81], [-9.181, 4.3, 7.81], [-8.698, -5.167, 7.843], [-7.274, 1.908, 7.843], [-12.574, -0.433, 7.844], [-5.357, -0.433, 7.844], [-4.104, 4.486, 7.971], [-5.528, -2.589, 7.971], [-2.204, 2.166, 7.97], [-9.42, 2.166, 7.97], [-2.381, 0.018, 8.198], [-9.597, 0.018, 8.198], [-6.243, 4.736, 8.197], [-7.668, -2.338, 8.197], [-4.323, 2.368, 8.208], [-11.54, 2.368, 8.208], [-5.792, 1.166, 9.18], [-7.217, -5.908, 9.18], [-7.258, -0.04, 10.194], [-0.038, -0.046, 10.209], [-3.908, 4.66, 10.137], [-5.319, -2.397, 10.145], [-1.981, 2.322, 10.129], [-9.194, 2.331, 10.139], [-2.167, 0.163, 10.352], [-9.38, 0.176, 10.364], [-6.052, 4.914, 10.384], [-7.466, -2.162, 10.366], [-6.227, 2.764, 10.516], [-7.653, -4.312, 10.499], [-4.311, 0.402, 10.48], [-11.524, 0.421, 10.5], [-9.597, -1.953, 10.535], [-8.177, 5.107, 10.554], [-11.094, -3.174, 11.528], [-3.876, -3.182, 11.564], [-3.961, 2.646, 12.367], [-5.408, -4.429, 12.382], [-2.027, 0.335, 12.485], [-9.189, 0.343, 12.51], [-5.868, 5.045, 12.558], [-7.266, -2.057, 12.522], [-6.03, 2.918, 12.7], [-7.475, -4.196, 12.683], [-4.134, 0.561, 12.606], [-11.351, 0.587, 12.663], [-11.616, -1.475, 12.703], [-4.418, -1.516, 12.773], [-9.565, -4.052, 12.699], [-8.148, 3.03, 12.78], [-6.271, 0.778, 12.876], [-13.51, 0.742, 12.914], [-7.74, -0.465, 13.648], [-0.615, -0.458, 13.7], [-12.47, 6.332, 15.403], [-8.589, 4.727, 15.212], [-19.695, 2.709, 15.123], [-13.855, 3.295, 15.308], [-10.423, 1.196, 15.145], [-15.64, 0.688, 15.368], [-17.829, 5.462, 15.556], [-15.31, 5.455, 14.718], [-11.166, 3.905, 15.068], [-13.597, 9.05, 15.45], [-16.961, 2.97, 15.007], [-12.975, 0.856, 15.772], [-9.832, 7.242, 15.33], [-14.668, -1.867, 15.655], [-14.309, 7.466, 17.682], [-10.539, 5.495, 17.633], [-6.87, 3.538, 17.715], [-15.891, 4.457, 17.586], [-12.085, 2.539, 17.713], [-17.55, 1.55, 17.623], [-13.862, -0.562, 17.895], [-13.246, 4.968, 17.686], [-9.48, 2.97, 17.565], [-11.625, 8.067, 17.623], [-14.802, 1.99, 17.785], [-11.162, -0.066, 17.816], [-16.544, -0.964, 17.676], [-18.616, 3.974, 17.724], [-12.398, 6.521, 20.039], [-8.682, 4.5, 20.039], [-19.398, 2.478, 20.039], [-14.04, 3.489, 20.039], [-10.323, 1.468, 20.039], [-15.681, 0.457, 20.039], [-17.757, 5.51, 20.039], [-15.078, 6.016, 20.039], [-11.361, 3.994, 20.039], [-13.436, 9.048, 20.039], [-16.719, 2.984, 20.039], [-13.002, 0.962, 20.039], [-9.719, 7.026, 20.039], [-14.644, -2.07, 20.039], [-14.257, 7.532, 22.364], [-10.54, 5.51, 22.364], [-6.823, 3.489, 22.364], [-15.898, 4.5, 22.364], [-12.182, 2.478, 22.364], [-17.54, 1.468, 22.364], [-13.823, -0.554, 22.364], [-13.219, 5.005, 22.364], [-9.502, 2.984, 22.364], [-11.578, 8.037, 22.364], [-14.861, 1.973, 22.364], [-11.144, -0.048, 22.364], [-16.502, -1.059, 22.364], [-18.578, 3.994, 22.364]]}, "run_times": ["search of a film's placings with PET-MAD (128 atoms): 92 s on 16 vCPUs (AMD EPYC).", "r²SCAN+rVV10 relaxation of a slab, 5 runs (56 to 128 atoms): 43 to 437 s each on 16 vCPUs (AMD EPYC, Intel Xeon)."]}